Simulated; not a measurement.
{"material": "GaN with Li on 2.08% of the cation sites and Si on 4.17% of the cation sites, stress-free", "series": ["GaN with 1 Li on cation sites and 2 X on cation sites, in a cell of 48 formula units, stress-free: the element X changes", "GaN with n Li on cation sites and 2n Si on cation sites, in a cell of 48 formula units, stress-free: the number n changes"], "method": "Plane-wave PAW DFT in our DFT code, with static nuclei, in a neutral periodic cell of 48 formula units, Ga45Si2LiN48. Structures were searched with the learned potential PET-MAD, which also proposed the steps, and relaxed on r²SCAN+rVV10's forces at the k-point (¼, ¼, ¼). Values in r²SCAN, PBEsol and LDA are each relaxed again in that functional, on its own lattice, and HSE06's are single points on the r²SCAN+rVV10 structures. Energies, gaps and charges are taken on four k-points that include Γ, after a search for lower electronic states, which also tries spin in the main method, and in the others if the gap is narrow. A gap is between the last filled and the first empty level there, a defect's included. The smooth cutoff is centred at 570 eV, or 510 eV in HSE06. The cell's size and c/a are free, and it keeps its hexagonal shape. The cations are in one fixed quasi-random arrangement. Coordinations are Hoppe's effective ones, with their weighted bond lengths. The dopants' and vacancies' sites aren't searched again in the reversed state, so it can differ in energy. Uniform reversal is a climbing elastic band on which the columns of atoms along c are held in step. The atoms are otherwise free. A barrier is its top over the starting state. That top wasn't tested for a second unstable direction, so a lower way may lie beside it. The polarisation is half the charge that a reversal moves along c, by Berry phases. Those phases, and the images' and the reversed state's energies, are at (¼, ¼, ¼). The steepest slope is the field along c at which the band's own path would run downhill throughout. Nothing is relaxed in a field, so it only estimates the intrinsic coercive field. Real films switch by nuclei and moving walls, at lower fields. The free path holds no atoms, and its barrier depends on the cell's size. It was searched with PET-MAD, on which its way between the saddles rests. The other methods have only the saddle that is highest in the main one.", "known_errors": ["The checks against measurements give mean differences, for r²SCAN+rVV10 unless another method is named. Our marks were set beforehand. A value's is in brackets, and changes between compositions or stresses have to be within 50% of their size, with 80% going the right way.", "The polarisation, against the remanent one of AlScN, AlBN, AlYN, AlGdN, GaScN and ZnMgO films: 7% off on 15 values (mark 10%); the changes are 37% off; 6 of 6 go the right way. This met our marks.", "The steepest slope of a uniform reversal's energy against its polarisation, in stress-free cells, against alloy films' coercive fields: 4.0 times as large on 9 values (mark 50%). This missed our marks. In clamped AlScN it's 6 times. Films switch by nuclei and moving walls.", "That slope's relative changes, against those of coercive fields: the changes are 39% off; 12 of 14 go the right way. This met our marks.", "Barriers have no measured values. Other dopants weren't checked, nor the effects of vacancies.", "VASP's r²SCAN+rVV10 differs by 1% on 6 barriers (of 228 meV per formula unit on average).", "In undoped crystals, on 24 barriers (of 409 meV per formula unit on average), the differences from the RPA are 3% for r²SCAN+rVV10, 4% for r²SCAN, 8% for PBEsol, 4% for LDA and 2% for HSE06.", "The free path is searched twice, the second time harder, and the lower sound one is kept. ", "Our DFT code warns that the Berry phases' mesh is coarse, but 2×2×4 k-points changed 7 polarisations by 0.2% at most.", "Another quasi-random arrangement of the dopants changed 12 uniform barriers by 4% on average, and 19 meV per formula unit at most."], "starting_state": {"r²SCAN+rVV10": {"a_A": 3.167, "c_A": 5.157, "c_over_a": 1.628, "mean_u": 0.3769, "least_and_most_buckling_of_a_column_A": [0.59, 0.72], "volume_per_cation_site_A3": 22.4, "by_element": {"Ga": {"coordination": 4.0, "bond_A": 1.941, "bader_charge_e": 1.67}, "Si": {"coordination": 4.0, "bond_A": 1.777, "bader_charge_e": 3.14}, "Li": {"coordination": 4.0, "bond_A": 2.014, "bader_charge_e": 0.87}, "N": {"coordination": 3.9, "bond_A": 1.932, "bader_charge_e": -1.71}}}, "gap_eV": {"r²SCAN+rVV10": 1.95, "HSE06": 2.87}}, "uniform_reversal": {"by the layered hexagonal structure": {"motion": "Each buckled layer flattens, and buckles the other way.", "barrier_meV_per_formula_unit": {"r²SCAN+rVV10": 471.3, "r²SCAN": 477.1, "PBEsol": 446.2, "LDA": 463.1, "HSE06": 471.7}, "polarisation_uC_per_cm2": {"r²SCAN+rVV10": 134.9, "r²SCAN": 134.2, "PBEsol": 134.5, "LDA": 137.3}, "steepest_slope_as_a_field_there_and_back_MV_per_cm": {"r²SCAN+rVV10": [40.7, 40.8], "r²SCAN": [39.5, 39.7], "PBEsol": [39.1, 39.3], "LDA": [40.8, 41.1]}, "reversed_state's_energy_meV_per_formula_unit": {"r²SCAN+rVV10": -0.1, "r²SCAN": -0.2, "PBEsol": -0.2, "LDA": -0.1}, "r²SCAN+rVV10": {"anions'_mean_travel_against_the_cations_A": 1.269, "effective_charge_of_an_anion_over_that_travel_e": -2.97, "images": {"charge_switched_uC_per_cm2": [0.0, 6.8, 18.0, 36.6, 63.6, 97.3, 134.9, 172.4, 206.2, 233.2, 251.7, 263.0, 269.8], "energy_meV_per_formula_unit": [0.0, 24.4, 88.0, 186.2, 312.2, 425.9, 471.9, 426.3, 313.0, 187.2, 89.0, 24.4, -0.1], "largest_force_left_eV_per_A": 0.07}}, "top": {"r²SCAN+rVV10": {"a_A": 3.292, "c_A": 4.677, "c_over_a": 1.421, "mean_u": 0.5, "least_and_most_buckling_of_a_column_A": [0.0, 0.0], "volume_per_cation_site_A3": 21.94, "by_element": {"Ga": {"coordination": 3.5, "bond_A": 1.937, "bader_charge_e": 1.71}, "Si": {"coordination": 3.8, "bond_A": 1.805, "bader_charge_e": 3.12}, "Li": {"coordination": 3.3, "bond_A": 1.986, "bader_charge_e": 0.88}, "N": {"coordination": 3.5, "bond_A": 1.929, "bader_charge_e": -1.75}}}, "gap_eV": {"r²SCAN+rVV10": 1.86, "HSE06": 2.71}}}}, "lowest_free_path_found": {"search": "PET-MAD relaxed 10 paths, towards 1 reversed state. The one that was kept, by its r²SCAN+rVV10 top, began as the route by the layered hexagonal structure, taken by single columns. It has 21 high summits in PET-MAD, of which r²SCAN+rVV10 refined 1.", "barrier_meV_per_formula_unit": {"r²SCAN+rVV10": 114.4, "r²SCAN": 109.5, "PBEsol": 106.2, "LDA": 112.7, "HSE06": 106.6}, "r²SCAN+rVV10": {"barrier_eV_per_cell": 5.49, "barrier_over_the_lowest_uniform_one": 0.24, "columns_at_the_top": {"under a fifth of the way": 18, "on their way": 1, "over four fifths of the way": 5}}, "top": {"r²SCAN+rVV10": {"a_A": 3.182, "c_A": 5.214, "c_over_a": 1.639, "mean_u": 0.4312, "least_and_most_buckling_of_a_column_A": [-0.67, 0.73], "volume_per_cation_site_A3": 22.86, "by_element": {"Ga": {"coordination": 3.9, "bond_A": 1.938, "bader_charge_e": 1.67}, "Si": {"coordination": 3.8, "bond_A": 1.784, "bader_charge_e": 3.11}, "Li": {"coordination": 3.6, "bond_A": 2.01, "bader_charge_e": 0.87}, "N": {"coordination": 3.9, "bond_A": 1.93, "bader_charge_e": -1.71}}}, "gap_eV": {"r²SCAN+rVV10": 1.94, "HSE06": 2.85}}}, "changes": {"from": "GaN, stress-free", "the barrier to uniform reversal by the layered hexagonal structure, in meV per formula unit": {"r²SCAN+rVV10": -18.9, "r²SCAN": -18.3, "PBEsol": -21.9, "LDA": -23.9, "HSE06": -18.0, "methods_agree_on_the_sign": "yes"}, "the barrier on the lowest free path found, in meV per formula unit": {"r²SCAN+rVV10": -11.8, "r²SCAN": -10.5, "PBEsol": -12.3, "LDA": -13.9, "HSE06": -9.8, "methods_agree_on_the_sign": "yes"}, "the polarisation that reverses by the layered hexagonal structure, in μC/cm²": {"r²SCAN+rVV10": 0.7, "r²SCAN": 0.7, "PBEsol": 0.8, "LDA": 0.7, "methods_agree_on_the_sign": "yes"}}, "r²SCAN+rVV10_structure_at_the_top_by_the_layered_hexagonal_structure": {"cell_A": [[9.875, 0.0, 0.0], [0.0, 11.402, 0.0], [0.0, 0.0, 9.355]], "fractional_positions": {"Ga": "0.9988 0.9992 0.9672; 0.1656 0.2501 0.9652; 0.0008 0.1662 0.2202; 0.1658 0.4169 0.2196; 0.0010 0.9993 0.4712; 0.1674 0.2481 0.4730; 0.9992 0.1657 0.7181; 0.1688 0.4176 0.7186; 0.9993 0.5012 0.9659; 0.1675 0.7483 0.9676; 0.0010 0.6676 0.2199; 0.1671 0.9162 0.2194; 0.0002 0.5014 0.4723; 0.1690 0.7504 0.4708; 0.9966 0.6694 0.7184; 0.1683 0.9157 0.7190; 0.3343 0.9991 0.9675; 0.5007 0.2508 0.9708; 0.3307 0.1661 0.2180; 0.4988 0.4142 0.2197; 0.4990 0.2489 0.4679; 0.3352 0.1687 0.7199; 0.3345 0.4998 0.9697; 0.5039 0.7476 0.9893; 0.3332 0.6677 0.2196; 0.4979 0.9186 0.2193; 0.3344 0.4998 0.4686; 0.5023 0.7496 0.4498; 0.3392 0.6667 0.7189; 0.5004 0.9137 0.7192; 0.6673 0.0002 0.9687; 0.8335 0.2515 0.9666; 0.6678 0.1666 0.2202; 0.8344 0.4150 0.2199; 0.6648 0.0002 0.4702; 0.8334 0.2520 0.4717; 0.6659 0.1689 0.7183; 0.8271 0.4193 0.7184; 0.6656 0.5031 0.9897; 0.8293 0.7476 0.9894; 0.8345 0.9172 0.2208; 0.6648 0.5035 0.4487; 0.8292 0.7474 0.4492; 0.6646 0.6652 0.7191; 0.8318 0.9120 0.7176", "Si": "0.3343 0.9999 0.4717; 0.5028 0.4180 0.7185", "Li": "0.6661 0.6665 0.2197", "N": "0.0028 0.0008 0.2216; 0.1671 0.2507 0.2197; 0.9999 0.1667 0.4713; 0.1683 0.4154 0.4740; 0.0000 0.9981 0.7168; 0.1675 0.2495 0.7184; 0.9999 0.1662 0.9670; 0.1672 0.4167 0.9641; 0.0008 0.4995 0.2204; 0.1676 0.7511 0.2205; 0.0012 0.6686 0.4678; 0.1782 0.9220 0.4726; 0.9993 0.5006 0.7179; 0.1688 0.7482 0.7179; 0.0003 0.6673 0.9706; 0.1694 0.9177 0.9660; 0.3309 0.0022 0.2461; 0.4975 0.2486 0.2196; 0.3341 0.1566 0.4721; 0.4996 0.4150 0.4896; 0.3355 0.0019 0.6933; 0.4991 0.2614 0.7186; 0.3338 0.1643 0.9663; 0.5006 0.4162 0.9485; 0.3346 0.4981 0.2188; 0.4955 0.7540 0.2203; 0.3343 0.6654 0.4689; 0.4893 0.9225 0.4672; 0.3460 0.4947 0.7194; 0.4994 0.7518 0.7184; 0.3343 0.6657 0.9696; 0.4982 0.9179 0.9720; 0.6659 0.0010 0.2217; 0.8347 0.2481 0.2191; 0.6659 0.1678 0.4718; 0.8322 0.4186 0.4701; 0.6651 0.0011 0.7171; 0.8335 0.2510 0.7192; 0.6660 0.1673 0.9667; 0.8323 0.4181 0.9682; 0.6640 0.4919 0.2200; 0.8374 0.7522 0.2191; 0.6649 0.6665 0.4847; 0.8326 0.9165 0.4680; 0.6544 0.4929 0.7183; 0.8325 0.7489 0.7194; 0.6660 0.6653 0.9537; 0.8327 0.9166 0.9705"}}, "run_times": ["one route's r²SCAN+rVV10 relaxations and elastic bands in our DFT code, with starts and steps from PET-MAD (96 atoms): 1,016 s on 8 vCPUs (AMD EPYC 9755).", "a search for paths with PET-MAD, and its r²SCAN+rVV10 saddles in our DFT code, 2 runs (96 atoms): 2,758 to 5,337 s each on 16 vCPUs (AMD EPYC 9755, Intel Xeon 6975P-C).", "r²SCAN+rVV10 single points in our DFT code, with a search for lower electronic states and Bader charges (96 atoms): 861 s on 8 vCPUs (AMD EPYC 9755).", "the phases, bands and saddle relaxed again in r²SCAN, in our DFT code, with steps from PET-MAD (96 atoms): 772 s on 8 vCPUs (AMD EPYC 9755).", "r²SCAN single points in our DFT code, with a search for lower electronic states (96 atoms): 150 s on 8 vCPUs (AMD EPYC 9755).", "the phases, bands and saddle relaxed again in PBEsol, in our DFT code, with steps from PET-MAD (96 atoms): 464 s on 8 vCPUs (AMD EPYC 9755).", "PBEsol single points in our DFT code, with a search for lower electronic states (96 atoms): 175 s on 8 vCPUs (AMD EPYC 9755).", "the phases, bands and saddle relaxed again in LDA, in our DFT code, with steps from PET-MAD (96 atoms): 516 s on 8 vCPUs (Intel Xeon 6975P-C).", "LDA single points in our DFT code, with a search for lower electronic states (96 atoms): 158 s on 8 vCPUs (AMD EPYC 9755).", "HSE06 single points in our DFT code, with a search for lower electronic states (96 atoms): 56 s on one H100.", "r²SCAN+rVV10 single points in our DFT code, with a search for lower electronic states and Berry phases (96 atoms): 233 s on 8 vCPUs (AMD EPYC 9755).", "r²SCAN single points in our DFT code, with a search for lower electronic states and Berry phases (96 atoms): 231 s on 8 vCPUs (AMD EPYC 9755).", "PBEsol single points in our DFT code, with a search for lower electronic states and Berry phases (96 atoms): 194 s on 8 vCPUs (AMD EPYC 9755).", "LDA single points in our DFT code, with a search for lower electronic states and Berry phases (96 atoms): 119 s on 8 vCPUs (AMD EPYC 9755)."]}